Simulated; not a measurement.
{"formula": "AuSb3S", "space_group": "P2_1/m", "property": "plasma frequency and Fermi velocity", "method": {"name": "r²SCAN+rVV10", "program": "The DFT code and BoltzTraP2 26.3.1", "known_error": "In our tests on 28 metals, its plasma frequencies missed the measured ones by 13% in the median and were mostly too high, most of all in the magnets Fe and FeSn, at 1.7 and 2.6 times the measured."}, "notes": ["BoltzTraP2 interpolated the bands from 12870 irreducible k-points. The sums over the Fermi surface are at 300 K, without spin–orbit coupling. The plasma frequency is Drude's, unscreened. All electrons are taken to have one mean free path λ, which isn't calculated. Correlations that make electrons heavier are left out."], "structure": {"cell": {"a": 6.833, "b": 4.227, "c": 8.842, "beta": 101.79}, "sites": [["Au", "2e", 0.1533, 0.25, 0.1961], ["Sb", "2e", 0.5295, 0.25, 0.3723], ["Sb", "2e", 0.7947, 0.25, 0.994], ["Sb", "2e", 0.9447, 0.25, 0.6249], ["S", "2e", 0.3213, 0.25, 0.7474]], "relaxed_in": "r²SCAN+rVV10", "starting_structure": "a calculated one from the Alexandria database"}, "values": {"plasma_frequency_eV": 2.34, "rms_fermi_velocity_1e5_m_per_s": 5.59, "resistivity_times_mean_free_path_1e-16_ohm_m2": 54.3, "lowest_plasma_frequency_eV": 1.34, "highest_plasma_frequency_eV": 3.12, "resistivity_times_mean_free_path_along_best_axis_1e-16_ohm_m2": 32.3, "resistivity_times_mean_free_path_along_worst_axis_1e-16_ohm_m2": 133}, "ground_state": {"method": "r²SCAN+rVV10", "program": "dft", "energy_above_hull_meV_per_atom": 109, "magnetic_order": "none"}, "notes_on_the_results": {"notes": ["The plasma frequency is 3.12 eV along b, 2.22 at 5° from [10−1] and 1.34 at 19° from [101], with a root mean square of 2.34. On their own k-mesh, these sums have 0.17 states per eV and atom at the Fermi level.", "The resistivity times λ is 32.3 × 10⁻¹⁶ Ω m² along b, 59.7 along [10−1] and 133 at 16° from [101], with a harmonic mean of 54.3."]}, "run_times": {"this_property": ["r²SCAN+rVV10 single point with band energies, 23 runs (10 atoms, 180 k-points): from 10 s (bands at 88 k-points) to 98 s (bands at 1,430 k-points) on 16 vCPUs, summing to 13 min.", "BoltzTraP2, band interpolation and Boltzmann transport, 4 runs (10 atoms, 5 bands): from 3 s (88 irreducible k-points) to 13 s (1,702 irreducible k-points) on 4 vCPUs (AMD EPYC), summing to 23 s.", "BoltzTraP2, band interpolation and Boltzmann transport, 2 runs (10 atoms, 5 bands): 98 s (4,576 irreducible k-points) and 7.9 min (12,870 irreducible k-points) on 32 vCPUs.", "Together these used 8.5 vCPU-hours."]}}